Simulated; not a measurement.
{"formula": "Ca2LaZn4Si4", "space_group": "Immm", "property": "vacancy", "of": {"defect": "La vacancy", "ends_as": "Ca on La's site beside a vacancy of Ca", "charge": 0}, "method": {"name": "r²SCAN supercell, relaxed in a fixed cell", "program": "dft", "known_error": "In 25 pure metals the vacancy's energy was 0.3 eV from the measured one on average and up to 1.1 eV off; no alloy or metallic compound was checked, and of magnetic compounds only two oxides, whose O vacancies were 0.3 and 0.9 eV too high."}, "notes": ["It is in a supercell of 55 atoms that repeats every 9.4 Å.", "Its cell was run without spin, so no moment was looked for.", "In the compound the chemical potential of La is at most its element's, and wherever it is lower, the vacancy costs less by as much."], "structure": {"cell": {"a": 4.168, "b": 4.25, "c": 24.757}, "sites": [["Ca", "4i", 0, 0, 0.1474], ["La", "2b", 0, 0.5, 0.5], ["Zn", "4i", 0, 0, 0.4036], ["Zn", "4j", 0.5, 0, 0.2503], ["Si", "4i", 0, 0, 0.3076], ["Si", "4j", 0.5, 0, 0.4521]], "relaxed_in": "r²SCAN", "starting_structure": "a calculated one from the Open Quantum Materials Database"}, "values": {"formation_energy_with_its_atom_put_in_its_element_eV": 3.71, "the_same_with_no_atom_moved_eV": 4.06, "element_as": "double hcp La (space group P6_3/mmc)", "change_of_net_moment_muB": null}, "ground_state": {"method": "r²SCAN", "program": "dft", "energy_above_hull_meV_per_atom": 14, "magnetic_order": "none"}, "notes_on_the_results": {"notes": ["Relaxing moves the nearest atoms: 4 Zn by 0.01 Å outwards; 8 Si by under 0.01 Å on average. One Ca atom moves into the empty site and leaves its own, so the defect is an antisite beside a vacancy of Ca. The distances that shorten by 0.4 Å or more, to under 3.6 Å, are 2 Ca–Zn from 6.73 to 3.20 Å, 2 Ca–Si from 6.73 to 3.20 Å and 4 Ca–Si from 5.29 to 3.21 Å.", "The final run's finer k-points raised the vacancy's energy by 0.09 eV, which is included. A learned potential (PET-OMat) gave DFT its first guess, and found no other low minimum by pushing the atoms around this vacancy. The potential also relaxed nearby atoms of other elements into the empty site. Only its lowest result was a further starting structure for DFT, with one Ca moved in from 4.2 Å away. That led to the lowest form. A form with the site still empty could persist behind a barrier, which wasn't calculated. Such a search can miss a still lower form. Also relaxed: the same site from its first guess, 0.25 eV higher (its largest move is Zn's 0.09 Å)."]}, "run_times": {"this_property": ["The learned potential PET-OMat, relaxations of a supercell with a vacancy (54 atoms, 1 defect position): 28 s on 16 vCPUs (Intel Xeon).", "r²SCAN relaxation in a fixed cell (54 atoms, 18 k-points, 4 steps): 41 s on 16 vCPUs (AMD EPYC).", "r²SCAN single point, 3 runs: from 26 s (54 atoms, 18 k-points) to 1.8 min (54 atoms, 144 k-points) on 16 vCPUs (AMD EPYC), summing to 2.8 min.", "r²SCAN single point (11 atoms, 90 k-points): 13 s on 4 vCPUs (AMD EPYC).", "r²SCAN relaxation in a fixed cell, 2 runs (18 k-points, 4 steps): 44 s (55 atoms) and 1.9 min (54 atoms) on 16 vCPUs (Intel Xeon).", "r²SCAN single point (54 atoms, 144 k-points): 4.8 min on 16 vCPUs (Intel Xeon).", "Together these used 3.0 vCPU-hours.", "Its runs, timed or not, include those on the perfect crystal, but not any shared ones behind its element's energy.", "Besides those, the learned potential PET-OMat, relaxations with an atom of another element moved into the empty site: 8 min on 16 vCPUs (AMD EPYC), for 64 vacancies at once."]}}